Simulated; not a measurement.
{"formula": "CaZrGeO5", "space_group": "P-1", "property": "phonon spectrum", "method": {"name": "harmonic phonons by finite displacements in r²SCAN", "program": "The DFT code for the forces and phonopy 4.13 for the interpolation, with our own scripts for the force constants and sums", "known_error": "In our tests of r²SCAN on insulators without moments, the highest optical frequency at Γ, without any longitudinal shift, was typically 1.3% from the measured one (91 crystals) and the entropy at 298 K 1.2% (62), with nine in ten within about 6 and 4%, but one soft polar mode was 30% too low."}, "notes": ["The force constants are from frozen waves at 8 distinct wavevectors, on a superlattice that is at least 11 Å across.", "The LO–TO splitting is from Born charges and ε∞ found by perturbation theory with r²SCAN.", "The sums over the modes are given whether or not the crystal survives to each temperature, and leave out anharmonicity and thermal expansion.", "An instability between the calculated wavevectors could be missed, as could a weak one to a uniform strain.", "The Debye temperature is that of a Debye spectrum with the same mean frequency, and can lie far from the usual one, which rests on the sound waves.", "The dispersion's lines are in the reciprocal axes of the conventional cell, and run from Γ up to the wave that doubles the primitive cell. A point with * is interpolated, which is least sure for the lowest branches, and can make a real mode imaginary. At ζ = 0 the longitudinal modes have their shift for that direction.", "Wavevectors q are in the reciprocal axes of the conventional cell.", "The remaining notes are on the crystal's structure and ground state.", "The gap in r²SCAN is typically 20 to 30% too narrow, by our tests."], "values": {"has_imaginary_modes": false, "highest_frequency_cm-1": 882, "optical_frequencies_at_gamma_cm-1": [102, 105, 115, 126, 130, 147, 154, 156, 183, 190, 192, 223, 224, 227, 243, 250, 258, 261, 266, 270, 281, 300, 320, 337, 339, 379, 389, 392, 407, 424, 440, 442, 467, 486, 497, 504, 667, 678, 697, 728, 731, 755, 808, 815, 858], "frequencies_at_zone_boundary_cm-1": {"q = (0, 0, 1/2)": [53, 78, 79, 92, 94, 120, 130, 133, 161, 174, 175, 184, 192, 199, 208, 226, 226, 248, 249, 260, 272, 280, 289, 291, 294, 313, 354, 363, 369, 374, 402, 414, 424, 428, 449, 456, 499, 501, 648, 660, 675, 694, 731, 754, 797, 813, 838, 862], "q = (1/2, 0, 0)": [55, 86, 93, 102, 113, 120, 144, 151, 151, 168, 177, 178, 179, 192, 193, 217, 223, 224, 239, 244, 250, 279, 285, 306, 307, 324, 342, 347, 382, 400, 410, 411, 433, 441, 457, 482, 491, 497, 526, 681, 689, 726, 734, 749, 779, 815, 818, 852], "q = (1/2, 0, 1/2)": [60, 82, 89, 117, 125, 126, 132, 156, 158, 167, 176, 179, 187, 200, 202, 219, 225, 234, 242, 257, 259, 270, 294, 300, 313, 321, 337, 339, 376, 399, 404, 412, 427, 429, 454, 454, 500, 511, 624, 651, 694, 724, 745, 752, 765, 806, 825, 852], "q = (1/2, 1/2, 1/2)": [60, 88, 122, 123, 125, 131, 151, 157, 158, 165, 172, 172, 178, 202, 220, 221, 227, 245, 247, 253, 256, 262, 293, 293, 306, 320, 336, 359, 390, 396, 407, 411, 418, 423, 450, 450, 498, 506, 625, 632, 702, 719, 721, 756, 804, 808, 811, 863], "q = (1/2, 1/2, 0)": [67, 87, 96, 108, 126, 133, 135, 136, 157, 158, 183, 190, 203, 204, 204, 215, 222, 228, 242, 249, 259, 264, 279, 300, 306, 324, 330, 344, 392, 395, 412, 413, 426, 451, 456, 474, 492, 501, 515, 668, 697, 714, 728, 762, 806, 808, 811, 863], "q = (0, 1/2, 0)": [68, 79, 90, 103, 110, 131, 142, 153, 156, 160, 172, 183, 184, 196, 207, 215, 225, 227, 228, 253, 255, 283, 289, 297, 310, 335, 336, 341, 369, 382, 412, 420, 426, 440, 447, 487, 491, 497, 533, 673, 687, 701, 727, 758, 802, 806, 814, 880], "q = (0, 1/2, 1/2)": [69, 81, 94, 103, 112, 131, 151, 154, 158, 167, 174, 174, 190, 204, 207, 208, 229, 235, 247, 267, 274, 283, 286, 289, 306, 309, 342, 354, 372, 386, 397, 408, 423, 435, 444, 455, 498, 523, 630, 654, 675, 695, 736, 757, 792, 808, 816, 882]}, "dispersion_cm-1": {"(ζ, 0, 0)": {"ζ = 0": [0, 0, 0, 102, 105, 115, 126, 131, 147, 154, 156, 190, 192, 195, 223, 224, 234, 250, 250, 259, 261, 270, 281, 293, 311, 320, 339, 360, 389, 392, 402, 421, 424, 442, 467, 477, 496, 504, 506, 678, 697, 719, 728, 755, 788, 815, 819, 858], "ζ = 1/4*": [41, 61, 95, 103, 108, 119, 122, 131, 154, 155, 172, 183, 192, 196, 202, 220, 226, 227, 235, 251, 270, 282, 290, 301, 306, 322, 328, 363, 385, 388, 403, 418, 434, 443, 461, 481, 490, 500, 519, 679, 693, 725, 729, 753, 782, 815, 819, 855], "ζ = 1/2": [55, 86, 93, 102, 113, 120, 144, 151, 151, 168, 177, 178, 179, 192, 193, 217, 223, 224, 239, 244, 250, 279, 285, 306, 307, 324, 342, 347, 382, 400, 410, 411, 433, 441, 457, 482, 491, 497, 526, 681, 689, 726, 734, 749, 779, 815, 818, 852]}, "(0, ζ, 0)": {"ζ = 0": [0, 0, 0, 102, 105, 115, 126, 131, 147, 153, 156, 187, 192, 199, 223, 227, 231, 245, 250, 261, 261, 270, 281, 291, 320, 325, 339, 359, 389, 392, 396, 413, 424, 442, 467, 481, 487, 504, 510, 675, 678, 697, 731, 755, 801, 815, 847, 858], "ζ = 1/4*": [47, 58, 92, 102, 104, 113, 136, 139, 151, 159, 166, 180, 180, 199, 206, 222, 223, 237, 249, 255, 270, 274, 291, 299, 314, 319, 339, 348, 380, 385, 403, 407, 432, 443, 456, 485, 490, 497, 525, 674, 683, 698, 732, 756, 802, 812, 822, 875], "ζ = 1/2": [68, 79, 90, 103, 110, 131, 142, 153, 156, 160, 172, 183, 184, 196, 207, 215, 225, 227, 228, 253, 255, 283, 289, 297, 310, 335, 336, 341, 369, 382, 412, 420, 426, 440, 447, 487, 491, 497, 533, 673, 687, 701, 727, 758, 802, 806, 814, 880]}, "(0, 0, ζ)": {"ζ = 0": [0, 0, 0, 102, 108, 115, 126, 130, 147, 156, 170, 183, 192, 195, 223, 224, 228, 250, 253, 261, 264, 270, 281, 295, 301, 320, 339, 346, 387, 392, 407, 410, 424, 441, 442, 467, 494, 504, 627, 672, 678, 697, 728, 755, 796, 815, 838, 858], "ζ = 1/4*": [41, 46, 68, 99, 103, 108, 121, 135, 159, 163, 178, 181, 189, 199, 213, 226, 231, 247, 251, 257, 266, 277, 284, 295, 298, 317, 344, 351, 382, 384, 405, 412, 423, 436, 444, 463, 496, 503, 635, 670, 675, 695, 730, 755, 797, 814, 838, 860], "ζ = 1/2": [53, 78, 79, 92, 94, 120, 130, 133, 161, 174, 175, 184, 192, 199, 208, 226, 226, 248, 249, 260, 272, 280, 289, 291, 294, 313, 354, 363, 369, 374, 402, 414, 424, 428, 449, 456, 499, 501, 648, 660, 675, 694, 731, 754, 797, 813, 838, 862]}}, "density_of_states": {"bin_width_cm-1": 50, "percent_of_modes": [0, 6, 10, 13, 11, 11, 7, 6, 9, 5, 3, 1, 1, 4, 4, 3, 5, 2]}, "mean_frequency_cm-1": 365, "mean_frequency_by_element_cm-1": {"Ca": 192, "Zr": 224, "Ge": 301, "O": 441}, "debye_temperature_of_the_mean_frequency_K": 701, "widest_gap_cm-1": 0, "zero_point_energy_meV_per_atom": 67.9, "vibrational_free_energy_meV_per_atom": {"50 K": 68, "100 K": 66, "200 K": 57, "298 K": 41, "600 K": -46, "1000 K": -216}, "vibrational_entropy_J_per_K_mol_atoms": {"50 K": 1.2, "100 K": 4.8, "200 K": 12.8, "298 K": 19.6, "600 K": 34.5, "1000 K": 46.6}, "isochoric_heat_capacity_J_per_K_mol_atoms": {"50 K": 2.8, "100 K": 8.1, "200 K": 15.2, "298 K": 18.9, "600 K": 23.0, "1000 K": 24.2}, "isochoric_specific_heat_at_298_K_J_per_g_K": 0.533, "mean_on_site_force_constant_N_per_m": {"Ca": 108, "Zr": 360, "Ge": 584, "O": 231}, "rms_displacement_along_one_axis_at_298_K_Å": {"Ca": 0.104, "Zr": 0.067, "Ge": 0.067, "O": 0.09}, "rms_displacement_along_one_axis_at_0_K_Å": {"Ca": 0.053, "Zr": 0.034, "Ge": 0.035, "O": 0.058}, "rms_displacement_by_axis_at_298_K_Å": {"Ca": {"a": 0.088, "b": 0.08, "c": 0.14}, "Zr": {"a": 0.07, "b": 0.065, "c": 0.065}, "Ge": {"a": 0.065, "b": 0.061, "c": 0.075}, "O": {"a": 0.086, "b": 0.086, "c": 0.095}}}, "structure": {"cell": {"a": 5.579, "b": 5.79, "c": 7.469, "alpha": 104.42, "beta": 101.78, "gamma": 107.29}, "sites": [["Ca", "2i", 0.3462, 0.6811, 0.2052], ["Zr", "1a", 0, 0, 0], ["Zr", "1b", 0, 0, 0.5], ["Ge", "2i", 0.3148, 0.6747, 0.7508], ["O", "2i", 0.0734, 0.6627, 0.8728], ["O", "2i", 0.1028, 0.9303, 0.2509], ["O", "2i", 0.2829, 0.3748, 0.6045], ["O", "2i", 0.3112, 0.891, 0.6251], ["O", "2i", 0.3975, 0.2459, 0.0567]], "relaxed_in": "r²SCAN", "starting_structure": "a calculated one from the Materials Project"}, "ground_state": {"method": "r²SCAN", "program": "dft", "energy_above_hull_meV_per_atom": 10, "magnetic_order": "none"}, "notes_on_the_results": {"notes": ["The optical frequencies at Γ are without the shift of the longitudinal modes, which takes none above the highest.", "The zone's boundary is listed only where a wave doubles the cell. The softest mode there has 33% of its kinetic energy on Ca, 29% on O, 27% on Ge and 11% on Zr. Ca moves furthest.", "The spectrum has no gap wider than 6 cm⁻¹."]}, "run_times": {"this_property": ["r²SCAN single point, 55 runs (16 atoms, 4×4×4 k-mesh): 19 to 27 s each on 4 vCPUs (AMD EPYC), summing to 20 min.", "r²SCAN single point, 177 runs (32 atoms, 32 k-points): 10 to 32 s each on 16 vCPUs (AMD EPYC), summing to 48 min.", "r²SCAN DFPT permittivity and Born charges with their ground state (16 atoms, 48 k-points, further k-points of its own for the field's response): 18 s on 16 vCPUs (AMD EPYC).", "phonopy, phonon spectrum and thermal properties from given force constants (16 atoms): 19 s on 4 vCPUs (Intel Xeon).", "phonopy, phonon density of states from given force constants (16 atoms): 8 s on 4 vCPUs (Intel Xeon).", "phonopy, phonon dispersion from given force constants (16 atoms): 2 s on 4 vCPUs (Intel Xeon).", "Together these used 14 vCPU-hours."]}}